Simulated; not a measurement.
{"material": "amorphous SiO₂/largely crystalline HfO₂ with an oxide layer of 75% Nb and 25% Sc", "family": "dipole layers between amorphous silica and largely crystalline hafnia", "design": {"dopant": "Sc", "codopant": "Nb", "share": 75}, "added_cations_1e14_per_cm2": {"Nb": 5.44, "Sc": 1.81}, "method": "Learned potentials made this structure. NEP89 quenched the two films, and PET-MAD relaxed them, and then, with every mass set to 25 u, melted the middle of the stack at 5000 K, held it at 3200 K for 4.5 ps, cooled it to 1400 K in 9 ps and then to 100 K, and relaxed it. r²SCAN at 500 eV (PAW, Γ point, dipole correction) then relaxed it for up to 12 steps, towards 0.12 eV/Å. Atoms tagged 0 stayed where the potentials put them, and those tagged 2 moved as one body. The undoped stacks' and crystalline oxides' values were calculated beforehand in the DFT code, with the same PAW files. A threshold shift is the vacuum step of a blank, which is the same stack with a layer of HfO₂, less this stack's.", "check_against_measurements": "This method missed its check: for six elements, differences between mean shifts were 0.32 V off, where 0.25 was allowed and predicting no change gives 0.44. That supports a large change's direction, and not its size. The other quantities are unchecked. No measured shift was compared for Nb. Measured with Sc alone, in other stacks: −0.05 V for a whole film of its oxide, with fixed charge taken out (Adachi et al., ECS Transactions 11(4), 157, 2007).", "limits": "There is no silicon channel, gate metal or fixed charge, and the layer was put at the interface by hand. The potentials have no explicit long-range electrostatics. PET-MAD's energies favour large dipoles more than r²SCAN's do, so it probably exaggerates differences between layers. The slab's free faces can set its gap. The melt's height is fixed by an assumed volume for each oxide, which the added thickness mostly repeats.", "note": "This is one small glass. Its step scatters from glass to glass by 0.6 to 1.2 V, depending on the layer, so only the mean of many is a prediction. A state's shares are as the DFT code divides it among the atoms, and another division would give other shares.", "zero_of_the_shifts": "The blank only adds HfO₂ to HfO₂, which should shift nothing, yet its vacuum step lies 0.26 ± 0.05 V from that of the stack with no layer, for an unknown cause. So the zero of these shifts is unsure by about that much, and those from the blank were mostly more negative than the measured ones. This layer's mean shift is negative from the blank and positive from the stack with no layer, so the calculation doesn't show which way it moves a threshold.", "threshold_shift_of_all_cells_V": {"mean": -0.205, "standard_error": 0.066, "cells": 126, "mean_from_the_stack_with_no_layer": 0.056}, "r2SCAN": {"vacuum_step_hafnia_less_silica_eV": 0.746, "slab_gap_eV": 2.777, "highest_filled_state_shares": {"O": 0.94, "Si": 0.0, "Hf": 0.05, "Nb": 0.02, "Sc": 0.0}, "lowest_empty_state_shares": {"O": 0.32, "Si": 0.0, "Hf": 0.03, "Nb": 0.64, "Sc": 0.01}, "threshold_shift_V": -1.63, "largest_force_left_eV_per_angstrom": 0.313, "dopants": {"Nb": {"effective_coordination_number": 4.43, "oxygen_bond_angstrom": 1.905, "share_of_its_oxygens_on_Si": 0.0, "share_of_its_oxygens_on_Hf": 0.67}, "Sc": {"effective_coordination_number": 4.25, "oxygen_bond_angstrom": 2.006, "share_of_its_oxygens_on_Si": 0.11, "share_of_its_oxygens_on_Hf": 0.33}}, "Si_O_Si_bridges": 48, "oxygens_on_one_Si": 0, "O_O_bonds": 0}, "structure_from_the_learned_potentials": {"cell_angstrom": [10.5, 10.5, 30.0], "elements": "O Si O O O O Si O O O Si O O Si O O Si Si Si O O Si O O O Si Si O Si O O O Si O O Si Si O O Si O Si O Si O O O O Si Si O O Si O O Si O O Si O O O O O O O Si O O O Si O O O Hf O O O O O Hf O O Hf O O Hf O O O Hf O O O Hf O O O Hf O Hf O O O O O O O O O O O Hf O O Hf Hf Hf O O Hf O O Hf Hf Hf Hf Hf Hf Hf O O O Hf Hf Hf O O O O O O Hf O O O O O O O Nb Sc O O O O O O Nb O Nb O O Nb Nb O Nb O Sc O", "tags": "01001000101100110111010010110011010010011000100000010010000101110110111111221222111211221221211221211122211212222211212222212122211111112111121211111111111111111111111111", "positions_angstrom": [[7.891, 5.193, 6.618], [9.341, 1.781, 10.688], [6.822, 0.282, 8.347], [1.609, 0.13, 8.298], [1.847, 1.588, 10.603], [0.536, 1.276, 6.176], [8.693, 3.921, 7.282], [8.406, 7.182, 8.319], [3.488, 9.028, 12.269], [0.491, 7.145, 8.211], [8.829, 4.683, 10.392], [7.817, 1.739, 10.173], [2.058, 3.404, 5.668], [9.74, 7.282, 9.257], [9.69, 6.087, 10.408], [7.063, 8.92, 10.219], [4.563, 2.6, 8.556], [2.371, 7.994, 11.694], [3.268, 5.128, 11.777], [7.314, 4.98, 10.918], [5.439, 8.671, 8.051], [9.957, 9.337, 11.491], [3.94, 5.146, 5.529], [1.858, 6.798, 5.938], [3.027, 5.218, 10.174], [4.308, 0.776, 6.228], [6.033, 5.94, 11.246], [0.906, 8.703, 11.977], [6.03, 9.64, 9.201], [7.02, 7.79, 6.145], [5.061, 5.955, 15.342], [3.945, 1.121, 12.188], [7.302, 1.797, 8.613], [9.837, 8.734, 9.981], [4.41, 7.724, 5.783], [0.564, 7.515, 6.615], [7.089, 8.691, 11.832], [9.622, 7.086, 5.987], [4.414, 2.258, 5.479], [3.164, 2.233, 11.302], [9.829, 0.504, 11.606], [1.221, 1.483, 9.1], [6.127, 2.892, 8.654], [3.434, 6.524, 6.265], [4.876, 5.127, 12.097], [3.928, 3.719, 7.602], [5.436, 10.142, 5.87], [4.317, 1.161, 7.819], [8.194, 6.815, 6.738], [3.628, 3.622, 6.013], [8.135, 2.38, 7.33], [1.776, 9.544, 17.216], [0.884, 2.815, 6.597], [3.536, 6.479, 7.875], [10.135, 1.546, 9.311], [1.424, 10.497, 6.676], [8.848, 4.271, 8.842], [2.868, 0.084, 5.94], [5.616, 8.594, 6.434], [9.521, 3.372, 11.228], [0.703, 9.109, 6.357], [6.581, 7.18, 12.132], [2.689, 3.593, 12.202], [4.825, 10.177, 10.178], [10.112, 3.799, 6.508], [4.071, 2.702, 10.08], [3.656, 6.544, 9.453], [1.507, 2.741, 8.113], [5.233, 6.533, 9.946], [8.636, 8.844, 12.321], [4.57, 10.146, 11.794], [2.796, 7.776, 10.123], [2.428, 1.893, 18.322], [1.036, 0.074, 19.33], [10.064, 0.636, 22.992], [8.317, 10.019, 22.705], [5.132, 0.7, 18.841], [6.565, 9.697, 24.517], [8.316, 7.296, 22.513], [8.312, 2.046, 22.505], [10.088, 5.151, 19.01], [3.183, 3.264, 20.743], [9.998, 1.46, 20.791], [4.814, 8.55, 24.094], [10.108, 6.208, 20.789], [2.781, 7.171, 16.374], [1.313, 8.552, 24.097], [1.313, 4.773, 22.707], [9.752, 2.727, 14.819], [4.814, 10.02, 22.702], [8.313, 3.297, 24.091], [6.635, 0.841, 20.886], [8.315, 4.771, 22.705], [8.552, 4.096, 19.807], [6.558, 9.619, 18.359], [3.065, 2.005, 24.461], [3.069, 7.256, 24.47], [0.994, 3.823, 19.671], [6.564, 5.885, 22.996], [3.161, 0.758, 20.714], [4.741, 7.532, 20.341], [10.211, 8.812, 21.174], [4.812, 4.772, 22.706], [6.561, 7.257, 24.465], [6.563, 2.005, 24.459], [3.041, 6.141, 20.882], [7.9, 5.943, 15.286], [4.81, 7.297, 22.51], [1.568, 6.112, 18.759], [4.812, 2.046, 22.505], [10.06, 2.003, 24.464], [1.313, 10.021, 22.704], [3.064, 0.636, 22.99], [1.311, 7.299, 22.515], [6.453, 3.333, 20.822], [8.144, 2.114, 20.373], [8.315, 8.549, 24.096], [3.014, 4.688, 19.393], [3.063, 9.698, 24.517], [1.31, 2.048, 22.507], [4.812, 3.297, 24.091], [10.066, 9.696, 24.521], [10.061, 7.254, 24.473], [8.647, 8.018, 20.357], [10.063, 5.887, 22.999], [1.425, 1.963, 20.329], [1.312, 3.299, 24.093], [6.566, 0.634, 22.989], [3.063, 5.887, 22.998], [5.916, 1.866, 17.161], [2.958, 8.674, 20.119], [9.871, 3.598, 17.496], [6.727, 0.191, 16.685], [6.624, 4.774, 19.472], [3.118, 10.278, 18.667], [4.874, 2.076, 20.413], [6.563, 4.445, 24.519], [6.318, 6.08, 20.876], [6.501, 8.525, 20.192], [4.938, 3.439, 18.794], [7.616, 2.125, 18.317], [10.063, 4.444, 24.521], [1.235, 7.637, 20.455], [3.062, 4.445, 24.521], [7.24, 2.885, 15.787], [8.492, 9.593, 18.963], [6.015, 9.764, 12.467], [9.842, 0.753, 16.994], [6.628, 5.04, 17.393], [6.705, 7.897, 17.096], [8.435, 7.062, 16.807], [4.726, 7.132, 17.05], [10.2, 6.042, 17.015], [10.466, 8.037, 18.862], [1.293, 5.085, 14.897], [4.638, 6.115, 18.828], [2.001, 2.276, 15.069], [9.374, 8.539, 16.449], [3.067, 2.457, 16.557], [2.526, 6.474, 12.379], [0.081, 9.696, 17.927], [4.767, 3.254, 15.989], [4.584, 8.762, 18.261], [9.027, 2.359, 16.538], [1.594, 5.846, 16.597], [2.641, 4.37, 17.263], [6.389, 4.762, 15.656], [4.006, 0.87, 16.654], [0.849, 3.426, 14.034], [8.316, 6.506, 18.764]]}, "structure_after_r2SCAN": {"cell_angstrom": [10.5, 10.5, 30.0], "elements": "O Si O O O O Si O O O Si O O Si O O Si Si Si O O Si O O O Si Si O Si O O O Si O O Si Si O O Si O Si O Si O O O O Si Si O O Si O O Si O O Si O O O O O O O Si O O O Si O O O Hf O O O O O Hf O O Hf O O Hf O O O Hf O O O Hf O O O Hf O Hf O O O O O O O O O O O Hf O O Hf Hf Hf O O Hf O O Hf Hf Hf Hf Hf Hf Hf O O O Hf Hf Hf O O O O O O Hf O O O O O O O Nb Sc O O O O O O Nb O Nb O O Nb Nb O Nb O Sc O", "tags": "01001000101100110111010010110011010010011000100000010010000101110110111111221222111211221221211221211122211212222211212222212122211111112111121211111111111111111111111111", "positions_angstrom": [[7.891, 5.193, 6.618], [9.327, 1.73, 10.638], [6.822, 0.282, 8.347], [1.609, 0.13, 8.298], [1.826, 1.607, 10.594], [0.536, 1.276, 6.176], [8.693, 3.921, 7.282], [8.406, 7.182, 8.319], [3.533, 9.007, 12.245], [0.491, 7.145, 8.211], [8.828, 4.704, 10.38], [7.804, 1.746, 10.164], [2.058, 3.404, 5.668], [9.74, 7.282, 9.257], [9.711, 6.08, 10.394], [7.094, 8.948, 10.2], [4.563, 2.6, 8.556], [2.396, 8.004, 11.674], [3.273, 5.124, 11.822], [7.33, 4.992, 10.907], [5.439, 8.671, 8.051], [9.983, 9.322, 11.489], [3.94, 5.146, 5.529], [1.858, 6.798, 5.938], [3.066, 5.219, 10.194], [4.308, 0.776, 6.228], [6.051, 5.964, 11.237], [0.936, 8.723, 11.94], [6.03, 9.64, 9.201], [7.02, 7.79, 6.145], [3.757, 5.447, 14.44], [3.939, 1.109, 12.173], [7.302, 1.797, 8.613], [9.841, 8.73, 9.97], [4.41, 7.724, 5.783], [0.564, 7.515, 6.615], [7.109, 8.733, 11.822], [9.622, 7.086, 5.987], [4.414, 2.258, 5.479], [3.156, 2.238, 11.315], [9.832, 0.491, 11.555], [1.221, 1.483, 9.1], [6.127, 2.892, 8.654], [3.434, 6.524, 6.265], [4.93, 5.099, 12.07], [3.928, 3.719, 7.602], [5.436, 10.142, 5.87], [4.317, 1.161, 7.819], [8.194, 6.815, 6.738], [3.628, 3.622, 6.013], [8.135, 2.38, 7.33], [0.511, 9.144, 16.277], [0.884, 2.815, 6.597], [3.536, 6.479, 7.875], [10.121, 1.555, 9.26], [1.424, 10.497, 6.676], [8.848, 4.271, 8.842], [2.868, 0.084, 5.94], [5.616, 8.594, 6.434], [9.504, 3.344, 11.22], [0.703, 9.109, 6.357], [6.583, 7.226, 12.08], [2.788, 3.593, 12.158], [4.831, 10.17, 10.17], [10.112, 3.799, 6.508], [4.067, 2.648, 10.062], [3.662, 6.54, 9.462], [1.507, 2.741, 8.113], [5.25, 6.531, 9.925], [8.658, 8.846, 12.306], [4.585, 10.154, 11.798], [2.807, 7.79, 10.09], [1.145, 1.515, 17.382], [-0.223, -0.328, 18.403], [8.826, 0.272, 22.033], [7.079, 9.656, 21.746], [3.872, 0.297, 17.902], [5.327, 9.334, 23.558], [7.077, 6.932, 21.554], [7.074, 1.682, 21.547], [8.843, 4.749, 18.082], [1.95, 2.898, 19.784], [8.756, 1.112, 19.815], [3.576, 8.186, 23.135], [8.871, 5.832, 19.834], [1.6, 6.833, 15.455], [0.075, 8.188, 23.139], [0.075, 4.409, 21.749], [8.252, 2.31, 13.943], [3.575, 9.657, 21.743], [7.075, 2.933, 23.133], [5.4, 0.487, 19.919], [7.076, 4.407, 21.746], [7.312, 3.713, 18.847], [5.303, 9.224, 17.377], [1.827, 1.641, 23.502], [1.83, 6.892, 23.511], [-0.223, 3.468, 18.724], [5.326, 5.521, 22.037], [1.913, 0.388, 19.76], [3.507, 7.155, 19.403], [8.954, 8.438, 20.196], [3.574, 4.408, 21.747], [5.322, 6.893, 23.506], [5.325, 1.641, 23.5], [1.812, 5.765, 19.919], [6.708, 5.534, 14.325], [3.572, 6.933, 21.551], [0.342, 5.765, 17.808], [3.574, 1.682, 21.546], [8.822, 1.64, 23.505], [0.075, 9.658, 21.746], [1.825, 0.272, 22.031], [0.072, 6.935, 21.556], [5.2, 2.984, 19.856], [6.898, 1.768, 19.452], [7.077, 8.185, 23.137], [1.782, 4.31, 18.44], [1.824, 9.334, 23.559], [0.072, 1.685, 21.549], [3.574, 2.933, 23.132], [8.827, 9.332, 23.562], [8.823, 6.89, 23.515], [7.386, 7.618, 19.418], [8.825, 5.523, 22.04], [0.188, 1.596, 19.377], [0.074, 2.935, 23.135], [5.328, 0.27, 22.031], [1.824, 5.523, 22.039], [4.551, 1.504, 16.234], [1.722, 8.293, 19.158], [8.631, 3.114, 16.575], [5.496, -0.126, 15.751], [5.379, 4.418, 18.497], [1.864, 9.885, 17.702], [3.634, 1.694, 19.465], [5.325, 4.081, 23.56], [5.099, 5.723, 19.913], [5.243, 8.171, 19.23], [3.697, 3.033, 17.816], [6.333, 1.8, 17.354], [8.825, 4.08, 23.562], [-0.006, 7.27, 19.508], [1.824, 4.081, 23.562], [5.865, 2.506, 14.857], [7.245, 9.188, 17.974], [6.05, 9.811, 12.44], [8.557, 0.301, 16.027], [5.423, 4.685, 16.405], [5.478, 7.522, 16.114], [7.217, 6.649, 15.872], [3.542, 6.711, 16.114], [8.926, 5.6, 16.117], [9.205, 7.619, 17.899], [-0.064, 4.923, 13.994], [3.437, 5.712, 17.89], [0.663, 1.941, 14.106], [8.169, 8.086, 15.444], [1.738, 2.075, 15.599], [2.526, 6.498, 12.328], [-1.182, 9.301, 17.02], [3.408, 2.834, 15.053], [3.34, 8.365, 17.287], [7.651, 1.888, 15.726], [0.378, 5.551, 15.714], [1.344, 3.996, 16.301], [5.213, 4.363, 14.654], [2.688, 0.468, 15.719], [-0.664, 3.178, 13.406], [7.043, 6.118, 17.836]]}, "run_times": ["melt and quench of 2 cells with the learned potential PET-MAD, 64 runs (170 atoms): 2,147 to 6,907 s each on 4 vCPUs (AMD EPYC, Intel Xeon).", "r²SCAN relaxation, 126 runs (170 atoms): 148 to 974 s each on 16 vCPUs (AMD EPYC, Intel Xeon).", "HSE06 single point, 4 runs (170 atoms): 543 to 800 s each on 16 vCPUs (AMD EPYC, Intel Xeon)."]}